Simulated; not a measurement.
{"property": "XPS core-level shifts at a defect", "host": "4H-SiC", "formula": "SiC", "space_group": "P6_3mc", "defect": "Mg on a site of Si next to P on a site of C", "symbol": "Mg_Si–P_C(-1)", "charge": -1, "series": ["Core-level shifts of P in 4H-SiC", "Core-level shifts of Mg in 4H-SiC", "Core-level shifts of the host's atoms around a guest on a site of Si next to P on a site of C in 4H-SiC"], "method": "Every value is calculated by DFT, and not measured, in the plane-wave PAW program VASP 6.6.1. The cell has 160 sites, on a lattice from r²SCAN in our DFT code, with one mean-value k-point, a cutoff of 410 eV and the PAW files C, Mg_GW, P_GW and Si_GW. The start is the lowest state of this charge in an earlier search of many sites, shapes and spins, in r²SCAN and HSE06. Its relaxation is in the meta-GGA r²SCAN, as a closed shell. That state's bonds, charges and core levels are used to choose at most three atoms, within 5.5 Å of the defect. On that structure, r²SCAN, the screened hybrid HSE06 and the GGA PBEsol give each one's binding energy as the difference of two total energies (ΔSCF), without and with a whole core hole. Its electron leaves the cell, the valence electrons relax, and the atoms and the other core electrons are held. The hole has no spin, and there is no spin–orbit coupling. Such an energy holds a constant of the PAW file, so only its shift is given, from a reference in the same supercell. Our own code aligns each cell with the perfect one by its far atoms' core levels, and takes out the potential of a charged defect's images, as Kumagai and Oba's point charges (Phys. Rev. B 89, 195205) in the crystal's calculated static permittivity. Bader charges are from critic2, with the smooth valence density summed in the whole density's basins, so they can differ from all-electron ones. The warm-ups start from neutral atoms' density, which in a charged cell draws a harmless warning from VASP's mixer (BRMIX).", "definitions": "A positive shift is to a higher binding energy. It's that between two peaks of one sample, with one Fermi level, in the limit of few defects. A defect that moves the Fermi level also moves all the peaks together, which isn't counted. A charged defect's own potential is counted, with no screening by free carriers or by a nearby defect of the other sign. The initial-state part is from the Kohn–Sham core level in the ground state, and the screening part is the rest, which is negative where the electrons screen the hole better than at the reference. The final state is the one that an SCF with a closed shell reached, and there are no satellites, widths or intensities. Few atoms lie beside a dilute defect, so a shift doesn't show that its peak could be seen. A small v is a vacancy.", "lab_check": "This method missed its lab check, whose mark was a mean miss of 25%. On 36 shifts of a host's atom with one or two known bonds changed, r²SCAN's mean miss was 0.63 eV, or 56% of the measured shifts' mean size (59% in HSE06 and 52% in PBEsol). Of the 34 that were measured at 0.3 eV or more, it gave 33 the right sign and 1 almost no shift, but it gave the smaller shift of Si–H in silicon the wrong sign. All are lines of O, C, Si, Ge or As, so no metal's line was checked, and none was measured at a lone defect in a bulk crystal. They are of the same bond at a surface, at an interface or in a film, where its strain, screening and charge differ. Our shift was too large in 13 of the 14 where our defect was charged (mostly O–H), and too small in 15 of the 22 where it was neutral. On 6 shifts between two forms of a guest, mostly in heavily doped or implanted samples, r²SCAN's mean miss was 2.55 eV (89%), with every sign right. Most of that miss is from two shifts in SiO₂ between forms of opposite charge, which it made about 2.5 times too large.", "known_error": "In our tests in r²SCAN, a cell about twice as large moved 35 shifts at 16 charged defects by a mean 0.02 eV (1.5% of their mean size) and at most 0.08, and 12 shifts at 6 neutral ones by a mean 0.04 eV (6%) and at most 0.15, at a deep defect in silicon. A cutoff of 600 eV with harder PAW files for the light elements moved 20 shifts by a mean 0.01 eV (0.7%). Like atoms' core levels in the perfect cells differ by up to 0.04 eV, and mostly by under 0.01, so a shift of under 0.1 eV means little. Searching 61 defects again, with three times the random moves, found a lower state at 7 of their 183 stable charges (4%).", "notes": ["In our tests on a few gas molecules, the frozen core of this PAW file for P made P 2p shifts about 8% larger than all-electron ΔSCF's in PySCF.", "In our test on one pair of gas molecules, the frozen core of this PAW file for Mg made the Mg 2p shift 13% larger than all-electron ΔSCF's in PySCF.", "In our tests on a few gas molecules, the frozen core of this PAW file for Si made Si 2p shifts about 10% larger than all-electron ΔSCF's in PySCF with bonds to F or Cl, and about 20% with bonds to O."], "lines": [{"line": "P 2p", "atom": "P1", "which": "the defect's own P", "neighbours_in_r²SCAN": "3 Si at 2.12 to 2.13 Å and 1 Mg at 2.32 Å", "Bader_charge_in_r²SCAN_e": -1.98, "against": "the line of P_Si(+1) in the same crystal", "shift_eV": {"r²SCAN": -4.59, "HSE06": -4.65, "PBEsol": -4.3}, "agreement_between_methods": "The three methods agree on the sign. They span 0.35 eV, or 8% of their mean size.", "parts_in_r²SCAN_eV": {"initial_state": -4.53, "screening": -0.06}, "alignment_and_images_included_in_r²SCAN_eV": -0.64, "reference_sites_in_r²SCAN": [{"neighbours": "4 C at 1.82 Å", "Bader_charge_e": 2.33}]}, {"line": "Mg 2p", "atom": "Mg2", "which": "the defect's own Mg", "neighbours_in_r²SCAN": "4 C at 2.04 to 2.58 Å and 1 P at 2.32 Å", "Bader_charge_in_r²SCAN_e": 1.56, "against": "the line of Mg_Si(-2) in the same crystal", "shift_eV": {"r²SCAN": 0.52, "HSE06": 0.54, "PBEsol": 0.51}, "agreement_between_methods": "The three methods agree on the sign. They span 0.03 eV, or 6% of their mean size.", "parts_in_r²SCAN_eV": {"initial_state": 0.6, "screening": -0.08}, "alignment_and_images_included_in_r²SCAN_eV": 0.4, "reference_sites_in_r²SCAN": [{"neighbours": "4 C at 2.08 to 2.10 Å", "Bader_charge_e": 1.56}]}, {"line": "Si 2p", "atom": "Si6", "which": "the Si whose bonds the defect changes most, or one of several such, which is on or near a site of its own, 2.1 Å from the nearest part of the defect", "neighbours_in_r²SCAN": "3 C at 1.86 to 1.88 Å and 1 P at 2.12 Å", "Bader_charge_in_r²SCAN_e": 2.65, "against": "the line of Si on the same kind of site in the perfect crystal", "shift_eV": {"r²SCAN": -0.47, "HSE06": -0.46, "PBEsol": -0.46}, "shift_from_the_mean_line_of_all_its_sites_eV": {"r²SCAN": -0.46, "HSE06": -0.44, "PBEsol": -0.44}, "agreement_between_methods": "The three methods agree on the sign. They span 0.01 eV, or 2% of their mean size.", "parts_in_r²SCAN_eV": {"initial_state": -0.39, "screening": -0.08}, "alignment_and_images_included_in_r²SCAN_eV": -0.29, "reference_sites_in_r²SCAN": [{"share": 0.5, "neighbours": "4 C at 1.88 to 1.89 Å", "Bader_charge_e": 2.74, "shift_from_the_mean_eV": -0.02}, {"is_this_atom's": true, "share": 0.5, "neighbours": "4 C at 1.89 to 1.90 Å", "Bader_charge_e": 2.73, "shift_from_the_mean_eV": 0.02}]}], "structure_in_r²SCAN": {"shape": "One P lies on a 4-fold site of C, with 3 Si at 2.12 to 2.13 Å and 1 Mg at 2.32 Å. One Mg lies 0.52 Å from a 4-fold site of Si, with 4 C at 2.04 to 2.58 Å and 1 P at 2.32 Å. Those two atoms are 2.32 Å apart. The site of C that holds P is of kind 2 of 2, which has 4 Si at 1.89 Å in the perfect crystal. The site of Si that holds Mg is of kind 1 of 2, which has 4 C at 1.88 to 1.89 Å in the perfect crystal.", "largest_force_eV_per_Å": 0.02, "nearest_and_most_shifted_atoms": {"columns": "atom, x, y and z (Å from the defect's middle), Bader charge (e), and initial-state shift (eV; C 1s, Mg 2p, P 2p and Si 2p) from its own site in the perfect crystal, or for one of the defect's own atoms from its reference", "rows": ["P1 -0.002 -0.001 1.160 -1.98 -4.53", "Mg2 0.002 0.001 -1.160 +1.56 +0.60", "C3 -1.761 1.007 -1.361 -2.75 -1.67", "C4 -0.005 -2.030 -1.360 -2.75 -1.66", "C5 1.766 1.018 -1.360 -2.75 -1.62", "Si6 0.000 1.972 1.947 +2.65 -0.39", "Si7 1.708 -0.984 1.949 +2.65 -0.38", "Si8 -1.715 -0.990 1.943 +2.65 -0.37", "C9 -0.001 -0.001 -3.742 -2.74 -0.19", "Si10 1.601 0.923 -3.168 +2.73 -0.60", "Si11 -0.002 -1.848 -3.168 +2.73 -0.62", "Si12 -1.603 0.920 -3.169 +2.73 -0.62", "C13 1.562 -2.706 1.251 -2.74 -0.28", "C14 -1.566 2.705 1.250 -2.74 -0.28", "Si15 -1.565 2.661 -0.661 +2.76 -0.62", "Si16 1.526 -2.686 -0.661 +2.76 -0.62", "Si17 -3.101 0.016 -0.665 +2.75 -0.61"]}, "references": {"Mg_Si(-2)": "One Mg lies on a 4-fold site of Si, with 4 C at 2.08 to 2.10 Å. The site of Si that holds Mg is of kind 1 of 2, which has 4 C at 1.88 to 1.89 Å in the perfect crystal.", "P_Si(+1)": "One P lies on a 4-fold site of Si, with 4 C at 1.82 Å. The site of Si that holds P is of kind 1 of 2, which has 4 C at 1.88 to 1.89 Å in the perfect crystal."}, "primitive_cell_Å": ["3.0779 0.0000 0.0000", "-1.5390 2.6655 0.0000", "0.0000 0.0000 10.0772"], "supercell_matrix": [[0, 4, 0], [2, -1, -1], [-5, -2, 0]], "nearest_image_Å": 12.3}, "run_times": ["r²SCAN relaxation in VASP, with core levels and a triplet's single point, 3 runs (160 atoms): 224 to 731 s each on 16 vCPUs (AMD EPYC, Intel Xeon).", "r²SCAN relaxation of the perfect cell in VASP, with core levels and Bader charges (160 atoms): 369 s on 16 vCPUs (AMD EPYC).", "r²SCAN single point in VASP, and its Bader charges in critic2, 4 runs (160 atoms): 185 to 301 s each on 16 vCPUs (AMD EPYC).", "r²SCAN single points without a core hole and with each, in VASP, from a semilocal warm-up, 5 runs (160 atoms): 296 to 1,103 s each on 16 vCPUs (AMD EPYC).", "HSE06 single point without a core hole, in VASP, from a semilocal warm-up, 4 runs (160 atoms): 471 to 671 s each on 16 vCPUs (AMD EPYC).", "HSE06 single point with a core hole, in VASP, from a semilocal warm-up, 9 runs (160 atoms): 397 to 755 s each on 16 vCPUs (AMD EPYC).", "PBEsol single points without a core hole and with each, in VASP, from a semilocal warm-up, 5 runs (160 atoms): 136 to 281 s each on 16 vCPUs (AMD EPYC, Intel Xeon).", "PBEsol single point without a core hole, in VASP, from a semilocal warm-up (160 atoms): 72 s on 16 vCPUs (AMD EPYC)."]}